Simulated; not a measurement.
{"formula": "Zn2SiO5", "space_group": "Imm2", "property": "Seebeck coefficient against doping and temperature", "of": {"carriers": "electrons"}, "method": {"name": "Boltzmann equation at a constant relaxation time, on r²SCAN's bands with spin–orbit coupling", "program": "The DFT code and BoltzTraP2 26.3.1", "known_error": "In our only tests with gaps over 1 eV in r²SCAN, on three oxides and TiCoSb, whose gaps reach 2.2 eV, it fell short of all 14 measured coefficients, typically by a third."}, "notes": ["BoltzTraP2 interpolated the bands from 89 k-points that symmetry leaves distinct, and misses further points near the edges by about 1 meV.", "Each mass is that of one parabolic band with as many electrons and the same conductivity or Seebeck coefficient.", "The values without an axis are for grains of all orientations side by side.", "While one sign of carrier conducts, the coefficient depends on how the relaxation time changes with energy, and not on its length. The second set of values has scattering in proportion to the density of states, which in doped crystals missed measurements by more, nearly always falling short, and sometimes had the wrong sign.", "The highest power factor is sought among the dopings of 10¹⁷ to 10²¹ per cm³ that give the coefficient the carriers' own sign, and leave the Fermi level within 0.5 eV of the gap.", "Doping only moves the Fermi level in the static crystal's bands, which is crude at 10²¹ per cm³. Phonon drag and polarons are left out, and whether the crystal can be so doped or so heated isn't calculated.", "The remaining notes are on the crystal's structure and ground state.", "The gap in r²SCAN is typically 20 to 30% too narrow, by our tests."], "caution": "Some of these results are doubtful; see the notes after them.", "values": {"net_doping_per_cm3": [1e+18, 1e+19, 1e+20, 1e+21], "seebeck_coefficient_microvolt_per_K": {"300 K": [-410, -219, -72, null], "600 K": [-501, -305, -130, null], "900 K": [-555, -358, -173, null]}, "seebeck_coefficient_with_scattering_by_density_of_states_microvolt_per_K": {"300 K": [-360, -174, -45, null], "600 K": [-450, -256, -89, null], "900 K": [-502, -305, -125, null]}, "seebeck_coefficient_by_axis_microvolt_per_K": {"a": {"300 K": [-411, -220, -73, null], "600 K": [-503, -307, -132, null], "900 K": [-559, -362, -178, null]}, "b": {"300 K": [-410, -219, -72, null], "600 K": [-500, -305, -129, null], "900 K": [-554, -356, -171, null]}, "c": {"300 K": [-410, -218, -71, null], "600 K": [-500, -304, -128, null], "900 K": [-552, -355, -170, null]}}, "conductivity_over_relaxation_time_1e18_per_ohm_m_s": {"300 K": [0.052, 0.52, 4.9, null], "600 K": [0.05, 0.5, 4.8, null], "900 K": [0.048, 0.48, 4.6, null]}, "conductivity_over_relaxation_time_by_axis_1e18_per_ohm_m_s": {"a": {"300 K": [0.054, 0.54, 5.1, null], "600 K": [0.052, 0.52, 5.0, null], "900 K": [0.051, 0.5, 4.9, null]}, "b": {"300 K": [0.054, 0.54, 5.1, null], "600 K": [0.052, 0.51, 4.9, null], "900 K": [0.049, 0.49, 4.7, null]}, "c": {"300 K": [0.05, 0.49, 4.6, null], "600 K": [0.047, 0.47, 4.5, null], "900 K": [0.045, 0.44, 4.2, null]}}, "fermi_level_above_the_conduction_band_bottom_eV": {"300 K": [-0.06, 0.01, 0.14, null], "600 K": [-0.17, -0.05, 0.12, null], "900 K": [-0.31, -0.12, 0.09, null]}, "conductivity_mass_in_electron_masses": {"300 K": [0.54, 0.54, 0.57, null], "600 K": [0.56, 0.56, 0.59, null], "900 K": [0.59, 0.59, 0.61, null]}, "seebeck_mass_in_electron_masses": {"300 K": [0.52, 0.52, 0.54, null], "600 K": [0.53, 0.53, 0.54, null], "900 K": [0.54, 0.54, 0.54, null]}, "highest_power_factor_over_relaxation_time_1e10_W_per_m_K2_s": {"300 K": 3.0, "600 K": 8.1, "900 K": 14}, "doping_at_that_power_factor_per_cm3": {"300 K": 3e+19, "600 K": 9e+19, "900 K": 2e+20}, "seebeck_coefficient_at_that_power_factor_microvolt_per_K": {"300 K": -135, "600 K": -135, "900 K": -141}, "gap_of_these_bands_eV": 2.93}, "structure": {"cell": {"a": 7.686, "b": 11.125, "c": 5.078}, "sites": [["Zn", "8e", 0.2222, 0.1541, 0], ["Si", "4d", 0, 0.1376, 0.488], ["O", "2a", 0, 0, 0.3782], ["O", "2b", 0, 0.5, 0.629], ["O", "4c", 0.3471, 0, 0.9613], ["O", "4d", 0, 0.1431, 0.8072], ["O", "8e", 0.1733, 0.1996, 0.3665]], "relaxed_in": "r²SCAN", "starting_structure": "a calculated one from the Alexandria database"}, "ground_state": {"method": "r²SCAN", "program": "dft", "energy_above_hull_meV_per_atom": 115, "magnetic_order": "none"}, "notes_on_the_results": {"notes": ["The bands have a gap of 2.93 eV, against a gap of 2.93 eV without spin–orbit coupling.", "Within 0.3 eV of their bottom, the conduction bands have minima at Γ (one valley).", "A null Seebeck coefficient at one doping is where the Fermi level would lie over 0.5 eV beyond the gap, which wasn't calculated."]}, "run_times": {"this_property": ["r²SCAN+SOC single point with band energies, 3 runs (16 atoms, 45 k-points): from 12 s (bands at 14 k-points) to 31 s (bands at 73 k-points) on 16 vCPUs (AMD EPYC), summing to 62 s.", "BoltzTraP2, band interpolation and Boltzmann transport (16 atoms, 8 bands, 89 irreducible k-points): 5 s on 4 vCPUs (AMD EPYC).", "BoltzTraP2, band interpolation and search for valleys (16 atoms, 8 bands, 89 irreducible k-points): 3 s on 4 vCPUs (AMD EPYC).", "Together these used 17 vCPU-minutes."]}}